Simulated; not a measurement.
{"formula": "TlCaMnBr5", "space_group": "C2/c", "property": "orbital make-up of the electronic states", "method": {"name": "r²SCAN+U+rVV10 (U = 1.7 eV on Mn), with Löwdin's projections of the states", "program": "our DFT code", "known_error": "In our tests on eleven compounds of Cr to Ni, VASP's U, which acts on other orbitals than our DFT code's, gave the d states 1 to 9 points more of the valence edge, in one made the lowest empty state another band's, and moved the d states' centre up by up to 0.4 eV and the anion's p down by up to 0.6 in the five where those were compared, while another choice of orbitals often changes a share by 10 to 60% of itself."}, "notes": ["Our DFT code projects the states on free atoms' orbitals, made orthogonal by Löwdin's method, and our own script averages over energy, so counts and shares are approximate.", "A shell's centre is the mean energy of the middle 80% of its filled states, over all its element's atoms, and its marks are the means around their 10% and 90% points. Its count includes its share of the bonds, so a formally empty shell has one too.", "Energies are from the valence-band top, and states are counted down to −12 eV, or −17 for Tl 6s, Tl 6p and Br 4p. A shell may have gaps between its marks, so its centre is a mean and needn't be a level. Weight in a distant band can pull a mark far out, and the centre too.", "The U lowers the filled states of the shell that it acts on and raises the empty ones, so these figures depend on its size.", "The shares of the highest filled and the lowest empty state are means over any states that are degenerate with them. Those within 0.3 eV can differ, since a flatter band nearby can outweigh that state.", "The rest of the states lies in shells that aren't named, such as most elements' outer s, or in no orbital, as between the atoms. Most metals' empty p shells aren't projected on, so their neighbours' counts and shares take in part of that weight.", "The empty d shell of Ca is projected on for the shares, and not for the counts.", "The d shell of Ca is wide enough to take in part of the neighbours' states, so its weight in the filled states can be too high.", "These states are calculated without spin–orbit coupling, which would split Br 4p and Tl 6p.", "The remaining notes are on the crystal's structure and ground state.", "In our tests on five chlorides and bromides, the gap in r²SCAN with a U was up to 1.5 eV too narrow.", "With spin–orbit coupling a gap in r²SCAN+U+rVV10 is usually too narrow, so it needn't be nearer the real one than the gap without.", "r²SCAN+U+rVV10 can choose the wrong magnetic order, or give one to a crystal that really has none."], "caution": "The crystal's structure or ground state is in some doubt; see the notes after the results.", "values": {"filled_shells": {"Tl 6s": {"electrons_per_atom": 2.0, "centre_eV": -3.15, "lower_mark_eV": -4.2, "upper_mark_eV": -0.2}, "Tl 6p": {"electrons_per_atom": 0.8, "centre_eV": null, "lower_mark_eV": null, "upper_mark_eV": -1.0}, "Mn 3d": {"electrons_per_atom": 5.2, "centre_eV": -2.87, "lower_mark_eV": -3.6, "upper_mark_eV": -0.7}, "Br 4p": {"electrons_per_atom": 5.6, "centre_eV": -1.45, "lower_mark_eV": -3.0, "upper_mark_eV": -0.4}}, "shares_within_0.3_eV_of_the_valence_band_top_percent": {"Br 4p": 76, "Tl 6s": 12, "Mn 3d": 10, "Ca 3d": 1, "the rest": 1}, "shares_within_0.3_eV_of_the_conduction_band_bottom_percent": {"Mn 3d": 50, "Tl 6p": 35, "Br 4p": 3, "Ca 3d": 3, "the rest": 9}, "shares_of_the_highest_filled_state_percent": {"Br 4p": 72, "Tl 6s": 16, "Mn 3d": 10, "Ca 3d": 1, "the rest": 1}, "shares_of_the_lowest_empty_state_percent": {"Tl 6p": 76, "Mn 3d": 3, "Ca 3d": 3, "Br 4p": 3, "the rest": 14}}, "structure": {"cell": {"a": 9.25, "b": 12.476, "c": 10.085, "beta": 111.96}, "sites": [["Tl", "4e", 0, 0.3495, 0.25], ["Ca", "4a", 0, 0, 0], ["Mn", "4e", 0, 0.68, 0.25], ["Br", "4e", 0, 0.0936, 0.25], ["Br", "8f", 0.1282, 0.2079, 0.6187], ["Br", "8f", 0.1804, 0.4324, 0.9531]], "relaxed_in": "r²SCAN+U+rVV10 (U = 1.7 eV on Mn)", "starting_structure": "a calculated one from the Alexandria database"}, "ground_state": {"method": "r²SCAN+U+rVV10", "program": "our DFT code", "energy_above_hull_meV_per_atom": 64, "magnetic_order": "antiferromagnetic", "kind_of_order_is_decided_in_this_method": false}, "notes_on_the_results": {"notes": ["Part of Tl 6p lies far down, among the s bands, which pull its lower mark down to −13.8 eV, and can pull its centre too, which comes out at −3.88 eV, so neither is given as a value.", "The remaining notes are on the crystal's structure and ground state.", "The magnetic order is undecided, since the lowest states are too close to rank with confidence.", "The gap depends on the order: in r²SCAN+U+rVV10 and on the same k-points, another state, with a net moment of 5.0 μB per formula unit, has a gap that is 0.08 eV narrower."]}, "run_times": {"this_property": ["Our DFT code, r²SCAN+U+rVV10 single point with density of states, 2 runs (16 atoms, 48 k-points, 384-point k-mesh for the density of states, spin-polarised): 4.5 to 5.1 min each on 16 vCPUs (Intel Xeon).", "Of these, the runs added for the analysis of the shells (methods run: r²SCAN+U+rVV10) used 72 vCPU-minutes.", "Of these, the runs added for the analysis of the band edges (methods run: r²SCAN+U+rVV10) used 82 vCPU-minutes.", "A calculation may also rest on runs that weren't added for it."]}}